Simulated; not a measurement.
{"property": "adsorption energy", "adsorbate": "Mo(CO)6", "adsorbate_name": "hexacarbonylmolybdenum", "adsorbate_formula": "C6MoO6", "surface": "bare α-MoO₃(010)", "series": ["Adsorption of compounds of Mo on bare α-MoO₃(010), changing the ligands", "Adsorption of Mo(CO)6 on bare oxides, changing the oxide"], "definition": "The energy of the slab with one adsorbate, less those of the relaxed clean slab and the free adsorbate, so that a negative one means binding. It has no zero-point, thermal or spin–orbit term.", "method": "Plane-wave PAW DFT, with a dipole correction and Gaussian smearing of 0.01 eV, extrapolated to none. r²SCAN+rVV10 relaxed the slabs at a cutoff of 570 eV with a shifted 2×2 mesh. rev-vdW-DF2, RPBE-D3, HSE06-D3 and ωB97M-V are self-consistent single points on those structures, at 510 eV (570 for ωB97M-V). D3 is the dftd3 library's, with zero damping for RPBE and Becke–Johnson damping for HSE06. The free adsorbate is in a box, at Γ, relaxed from a conformer that the learned potential OrbMol chose. The DFT code's cutoffs are the middle of a smooth edge, and its single points have its search for lower electronic states. The slab's runs have no spin, and that with the adsorbate was tested for a magnetic state.", "slab": "The slab was cut from the bulk crystal, with one double layer of octahedra, of which the lower Mo and two in three of their O are held. Its cell has 54 O and 18 Mo, and one adsorbate on one side, which is 0.77 per nm².", "search": "The learned potential PET-MAD with D3 and another learned potential proposed poses from 240 starts and 64 further moves. DFT took a few steps in 10 trials, and went on to relax 5. The search was for the whole molecule, and didn't look for its reactions, whose products may lie much lower. Starts were put in contact, so a barrier may lie between the gas and a structure here.", "known_errors": "Against 25 measured energies of small molecules on bare MgO, TiO₂ and ZnO, r²SCAN+rVV10 passed our check. It missed them by 0.12 eV on average (20% of their mean), always binding too strongly, and changes between like cases by 0.08 eV (23%). The other methods' errors in the energies were 9% in rev-vdW-DF2, 17% in RPBE-D3, 24% in HSE06-D3 and 19% in ωB97M-V. None of those adsorbates had Mo, so this case counts as unchecked. In 76 adsorptions of molecules on silicon and, less often, its oxide and nitride, mostly weak ones, the mean differences from our values corrected to CCSD(T) were 8% (0.05 eV) for r²SCAN+rVV10, 10% for rev-vdW-DF2, 12% for ωB97M-V, 15% for RPBE-D3 and 17% for HSE06-D3. In 70 random cases, two searches that were at least as thorough as this one differed by over 0.05 eV in five (by up to 1.2 eV, or about 50%), and in a sixth only one of them found a minimum with the molecule whole. So a lower structure is missed in a few per cent or more. In 25 cases, 1.3 to 2 times the area moved the energy by 0.02 eV on average (1%), and 0.19 at most. In 27 cases on nine crystalline faces, a slab half as thick again moved it by 0.01 eV on average (1%) and 0.08 at most, but on rutile TiO₂(110) the thickness moved it by up to 0.3 eV (12%).", "notes": ["The face's indices are those of the setting Pbnm. The slab is one sheet, which is too thin for a step that removes Mo."], "adsorption_energy_eV": {"r²SCAN+rVV10": -0.47, "rev-vdW-DF2": -0.29, "RPBE-D3": -0.35, "HSE06-D3": -0.48, "ωB97M-V": -0.48}, "agreement": "The 5 functionals agree on the sign. They span 0.19 eV, or 40% of r²SCAN+rVV10's value.", "in_r²SCAN+rVV10": {"geometry": {"about": "A bond here is a distance within 0.4 Å of the sum of two covalent radii, or 0.3 Å with H.", "binding": "No atom of it is within bonding distance of the surface, and it has no ordinary hydrogen bond.", "pair_that_comes_nearest_to_a_bond_ang": {"adsorbate O to surface Mo": 3.63}, "height_of_its_lowest_O_over_the_outermost_O_ang": 0.89, "its_most_changed_bonds_free_and_adsorbed_ang": {"Mo–C": [[2.054, 2.037], [2.054, 2.041], [2.054, 2.064], [2.054, 2.063]]}, "largest_move_in_the_slab_but_for_H_ang": {"O": 0.11}, "shortest_distance_to_its_periodic_images_ang": 4.64}, "parts_of_the_energy_eV": {"straining_the_slab": 0.04, "straining_the_adsorbate": 0.02, "between_its_periodic_images_without_the_slab": 0.0, "joining_the_two_in_those_shapes": -0.53}, "rVV10's_term_within_the_whole_eV": -0.39, "bader_charges_e": {"net_on_the_adsorbate's_atoms": 0.02}, "dipole_of_the_free_adsorbate_debye": 0.0, "shift_of_the_vacuum_level_on_adsorption_eV": -0.22, "other_relaxed_structures": [{"binding": "It has become C6MoO7 (with O from the slab, with no bond to the surface). Within the slab 1 Mo–O bond opened.", "energy_from_the_same_zero_eV": 0.65}], "structure": {"about": "In Å, from the slab's nearest atom, with z along the outward normal.", "cell_ang": [[11.036, 0.0, 0.0], [0.0, 11.71, 0.0], [0.0, 0.0, 27.0]], "adsorbate": ["Mo 1.96 -3.89 3.32", "C -0.10 -3.90 3.30", "O -1.24 -3.90 3.26", "C 1.94 -5.33 1.87", "O 1.93 -6.08 1.01", "C 1.98 -5.33 4.80", "O 1.99 -6.14 5.60", "C 1.94 -2.54 1.79", "O 1.93 -1.85 0.88", "C 1.97 -2.38 4.72", "O 1.98 -1.53 5.49", "C 4.02 -3.88 3.25", "O 5.16 -3.87 3.19"], "nearest_atoms_of_the_slab": ["O 0.00 0.00 0.00", "O 3.86 0.00 0.00", "O 3.84 -7.93 -0.01", "O 0.02 -7.93 -0.01", "O 3.88 -3.98 0.00", "O -0.01 -3.98 0.01", "O 0.09 -2.07 -1.86", "O 3.77 -2.07 -1.86", "O 3.77 -5.98 -1.86", "O 0.09 -5.98 -1.85", "O 1.93 -0.21 -2.15", "Mo 3.78 -7.72 -1.66", "Mo 0.08 -7.72 -1.66", "Mo 0.08 -3.81 -1.65", "Mo 0.08 0.10 -1.66", "Mo 3.78 -3.81 -1.65", "Mo 3.78 0.10 -1.66", "O 1.93 -4.10 -2.14", "O 1.93 -8.01 -2.18"]}}, "orbital_levels_from_the_vacuum_eV": {"about": "A thin slab's edges differ from a thick crystal's, and may be those of either face. An empty level within 1.2 eV of the vacuum is left out.", "r²SCAN+rVV10": {"clean_slab_over_the_whole_zone": {"highest_filled": -8.9, "lowest_empty": -6.58}, "free_adsorbate": {"highest_filled": -6.56, "lowest_empty": -2.65}, "clean_slab_on_the_mesh": {"highest_filled": -9.01, "lowest_empty": -6.4}, "with_the_adsorbate_on_the_mesh": {"highest_filled": -6.57, "lowest_empty": -6.17, "shares_of_those_on_the_adsorbate": [1.0, 0.0]}}, "HSE06": {"clean_slab_over_the_whole_zone": {"highest_filled": -9.62, "lowest_empty": -6.35}, "free_adsorbate": {"highest_filled": -6.91, "lowest_empty": -2.27}, "clean_slab_on_the_mesh": {"highest_filled": -9.74, "lowest_empty": -6.15}, "with_the_adsorbate_on_the_mesh": {"highest_filled": -6.9, "lowest_empty": -5.95, "shares_of_those_on_the_adsorbate": [1.0, 0.0]}}}, "runs_below": "They are those on the slab with its adsorbate, and any that ran out of memory. The references' had like inputs, and are left out with their warnings. The first steps were stopped after six on purpose, which the DFT code can call a failure.", "run_times": ["relaxations with a learned potential, and not DFT (85 atoms): 48 s on one shared H100.", "search for poses with the learned potential PET-MAD-S 1.6.0 and D3 (85 atoms): 1,314 s on 16 vCPUs (AMD EPYC).", "r²SCAN+rVV10 first steps from several poses in the DFT code, 3 runs (85 atoms): 471 to 2,295 s each on 8 vCPUs (Intel Xeon).", "r²SCAN+rVV10 relaxation, 6 runs (85 atoms): 74 to 1,647 s each on 8 vCPUs (AMD EPYC, Intel Xeon).", "r²SCAN+rVV10 single point, 4 runs (85 atoms): 574 to 2,381 s each on 8 vCPUs (AMD EPYC, Intel Xeon).", "rev-vdW-DF2 and RPBE single points (85 atoms): 215 s on 8 vCPUs (Intel Xeon).", "run in the DFT code that needed more memory, 2 runs: 1,077 to 4,314 s each on 8 vCPUs (Intel Xeon).", "HSE06 single point (85 atoms): 809 s on 16 vCPUs (Intel Xeon).", "ωB97M-V single point (85 atoms): 2,454 s on 16 vCPUs (AMD EPYC)."]}